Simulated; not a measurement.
{"formula": "Na2Mg(SeO4)2·2H2O", "space_group": "P-1", "property": "phonon spectrum", "method": {"name": "harmonic phonons by finite displacements in r²SCAN", "program": "The DFT code for the forces and phonopy 4.13 for the interpolation, with our own scripts for the force constants and sums", "known_error": "In our tests of r²SCAN on insulators without moments, the highest optical frequency at Γ, without any longitudinal shift, was typically 1.3% from the measured one (91 crystals) and the entropy at 298 K 1.2% (62), with nine in ten within about 6 and 4%, but one soft polar mode was 30% too low."}, "notes": ["The force constants are from frozen waves at 8 distinct wavevectors, on a superlattice that is at least 11 Å across.", "The LO–TO splitting is from Born charges and ε∞ found by perturbation theory with r²SCAN.", "The optical frequencies at Γ are without the shift of the longitudinal modes.", "The sums over the modes are given whether or not the crystal survives to each temperature, and leave out anharmonicity and thermal expansion.", "An instability between the calculated wavevectors could be missed, as could a weak one to a uniform strain.", "The Debye temperature is that of a Debye spectrum with the same mean frequency, and can lie far from the usual one, which rests on the sound waves.", "The dispersion's lines are in the reciprocal axes of the conventional cell, and run from Γ up to the wave that doubles the primitive cell. A point with * is interpolated, which is least sure for the lowest branches, and can make a real mode imaginary. At ζ = 0 the longitudinal modes have their shift for that direction.", "Wavevectors q are in the reciprocal axes of the conventional cell.", "The remaining notes are on the crystal's structure and ground state.", "The gap in r²SCAN is typically 20 to 30% too narrow, by our tests."], "values": {"has_imaginary_modes": false, "highest_frequency_cm-1": 3489, "optical_frequencies_at_gamma_cm-1": [77, 89, 92, 100, 116, 130, 131, 138, 147, 158, 160, 180, 199, 201, 215, 235, 255, 255, 274, 280, 283, 305, 344, 348, 348, 367, 380, 407, 418, 427, 440, 443, 447, 519, 650, 658, 762, 791, 804, 827, 836, 838, 850, 859, 859, 871, 919, 925, 1645, 1725, 3281, 3300, 3421, 3432], "highest_longitudinal_frequency_at_gamma_cm-1": 3489, "frequencies_at_zone_boundary_cm-1": {"q = (0, 1/2, 1/2)": [50, 63, 88, 92, 101, 104, 107, 121, 129, 133, 137, 149, 150, 166, 166, 191, 192, 215, 223, 257, 268, 276, 286, 293, 308, 340, 342, 354, 367, 391, 397, 418, 422, 446, 456, 471, 526, 655, 655, 766, 806, 817, 832, 836, 842, 856, 857, 871, 875, 911, 957, 1645, 1724, 3284, 3331, 3423, 3439], "q = (0, 0, 1/2)": [52, 54, 71, 79, 92, 97, 109, 116, 125, 136, 146, 148, 152, 169, 169, 203, 203, 233, 234, 239, 268, 277, 281, 281, 312, 338, 345, 353, 372, 385, 408, 420, 428, 435, 452, 452, 524, 655, 659, 772, 784, 816, 831, 832, 847, 855, 864, 867, 888, 926, 929, 1651, 1725, 3281, 3299, 3424, 3462], "q = (0, 1/2, 0)": [52, 76, 80, 99, 99, 101, 102, 117, 128, 133, 137, 146, 147, 162, 174, 193, 198, 206, 209, 252, 255, 278, 280, 295, 316, 345, 345, 350, 374, 380, 416, 425, 428, 431, 461, 464, 526, 647, 660, 778, 786, 802, 825, 833, 838, 853, 868, 887, 889, 923, 940, 1645, 1724, 3289, 3309, 3439, 3450], "q = (1/2, 1/2, 0)": [73, 80, 88, 89, 101, 106, 119, 121, 131, 138, 142, 145, 149, 164, 185, 188, 211, 220, 222, 252, 256, 266, 281, 288, 306, 338, 348, 363, 371, 388, 416, 422, 434, 434, 447, 451, 520, 652, 662, 764, 806, 818, 826, 839, 845, 850, 855, 887, 894, 921, 934, 1646, 1728, 3284, 3300, 3426, 3436], "q = (1/2, 0, 0)": [79, 81, 93, 99, 110, 116, 122, 123, 129, 131, 141, 151, 155, 161, 166, 184, 198, 208, 227, 239, 252, 282, 284, 290, 298, 343, 350, 353, 363, 394, 411, 431, 433, 445, 446, 456, 524, 653, 666, 772, 784, 807, 835, 836, 839, 852, 860, 892, 905, 910, 928, 1646, 1729, 3283, 3314, 3425, 3443], "q = (1/2, 0, 1/2)": [83, 83, 94, 97, 100, 112, 118, 131, 133, 140, 142, 152, 156, 172, 174, 193, 197, 205, 231, 240, 254, 272, 284, 287, 298, 337, 344, 362, 368, 393, 411, 419, 427, 447, 457, 459, 522, 660, 667, 764, 787, 796, 836, 839, 843, 857, 860, 877, 897, 910, 933, 1648, 1728, 3283, 3314, 3424, 3437], "q = (1/2, 1/2, 1/2)": [87, 87, 89, 91, 105, 111, 114, 118, 129, 136, 138, 142, 146, 167, 196, 198, 201, 213, 240, 248, 262, 264, 283, 288, 299, 335, 356, 366, 368, 392, 406, 424, 424, 439, 447, 450, 520, 655, 661, 780, 788, 798, 828, 841, 842, 861, 863, 881, 885, 913, 944, 1648, 1726, 3283, 3304, 3426, 3437]}, "dispersion_cm-1": {"(ζ, 0, 0)": {"ζ = 0": [0, 0, 0, 77, 89, 92, 100, 117, 131, 131, 138, 147, 160, 166, 182, 199, 201, 215, 235, 255, 256, 274, 282, 290, 335, 348, 348, 348, 375, 380, 409, 427, 436, 440, 447, 449, 520, 650, 670, 762, 798, 804, 832, 836, 850, 853, 859, 871, 907, 919, 929, 1645, 1725, 3281, 3315, 3421, 3446], "ζ = 1/4*": [42, 51, 82, 86, 100, 107, 113, 124, 129, 131, 138, 141, 158, 160, 179, 184, 209, 212, 232, 246, 254, 275, 286, 289, 313, 344, 349, 359, 363, 393, 407, 427, 434, 443, 446, 458, 522, 651, 668, 766, 790, 807, 832, 834, 849, 853, 858, 880, 908, 915, 928, 1646, 1727, 3282, 3314, 3423, 3445], "ζ = 1/2": [79, 81, 93, 99, 110, 116, 122, 123, 129, 131, 141, 151, 155, 161, 166, 184, 198, 208, 227, 239, 252, 282, 284, 290, 298, 343, 350, 353, 363, 394, 411, 431, 433, 445, 446, 456, 524, 653, 666, 772, 784, 807, 835, 836, 839, 852, 860, 892, 905, 910, 928, 1646, 1729, 3283, 3314, 3425, 3443]}, "(0, ζ, 0)": {"ζ = 0": [0, 0, 0, 77, 89, 95, 100, 116, 131, 138, 140, 147, 160, 163, 188, 199, 201, 215, 236, 255, 264, 274, 280, 295, 308, 346, 348, 348, 369, 380, 408, 427, 431, 440, 447, 477, 519, 650, 662, 762, 800, 804, 827, 836, 850, 859, 859, 870, 896, 919, 944, 1646, 1725, 3281, 3317, 3421, 3484], "ζ = 1/4*": [39, 49, 73, 86, 91, 101, 102, 116, 125, 127, 137, 144, 158, 164, 180, 191, 199, 212, 230, 251, 269, 277, 282, 289, 311, 341, 349, 353, 370, 383, 409, 420, 433, 437, 451, 474, 522, 649, 661, 767, 796, 802, 825, 835, 844, 852, 866, 877, 895, 920, 942, 1646, 1725, 3284, 3314, 3427, 3470], "ζ = 1/2": [52, 76, 80, 99, 99, 101, 102, 117, 128, 133, 137, 146, 147, 162, 174, 193, 198, 206, 209, 252, 255, 278, 280, 295, 316, 345, 345, 350, 374, 380, 416, 425, 428, 431, 461, 464, 526, 647, 660, 778, 786, 802, 825, 833, 838, 853, 868, 887, 889, 923, 940, 1645, 1724, 3289, 3309, 3439, 3450]}, "(0, 0, ζ)": {"ζ = 0": [0, 0, 0, 77, 89, 99, 100, 123, 131, 136, 138, 147, 160, 161, 180, 201, 209, 215, 235, 255, 266, 274, 280, 283, 316, 344, 348, 348, 374, 380, 412, 427, 428, 440, 447, 450, 527, 650, 659, 762, 795, 804, 828, 836, 850, 859, 859, 869, 889, 919, 937, 1652, 1725, 3281, 3301, 3421, 3462], "ζ = 1/4*": [34, 35, 61, 77, 84, 94, 108, 122, 130, 133, 142, 146, 156, 162, 176, 200, 210, 222, 236, 248, 267, 275, 281, 283, 313, 341, 347, 352, 370, 385, 410, 424, 428, 437, 449, 452, 525, 653, 659, 766, 790, 810, 828, 835, 849, 855, 864, 867, 888, 921, 935, 1651, 1725, 3281, 3300, 3422, 3462], "ζ = 1/2": [52, 54, 71, 79, 92, 97, 109, 116, 125, 136, 146, 148, 152, 169, 169, 203, 203, 233, 234, 239, 268, 277, 281, 281, 312, 338, 345, 353, 372, 385, 408, 420, 428, 435, 452, 452, 524, 655, 659, 772, 784, 816, 831, 832, 847, 855, 864, 867, 888, 926, 929, 1651, 1725, 3281, 3299, 3424, 3462]}}, "density_of_states": {"bin_width_cm-1": 200, "percent_of_modes": [28, 24, 12, 7, 18, 0, 0, 0, 4, 0, 0, 0, 0, 0, 0, 0, 4, 4]}, "mean_frequency_cm-1": 659, "mean_frequency_by_element_cm-1": {"Na": 156, "Mg": 312, "H": 1695, "Se": 337, "O": 445}, "debye_temperature_of_the_mean_frequency_K": 1265, "widest_gap_cm-1": 1552, "branch_groups": [{"branches": 36, "range_cm-1": [0, 482], "kinetic_energy_percent": {"O": 61, "Na": 17, "Se": 13}}, {"branches": 1, "range_cm-1": [519, 528], "kinetic_energy_percent": {"O": 47, "Mg": 47}}, {"branches": 2, "range_cm-1": [647, 671], "kinetic_energy_percent": {"H": 90}}, {"branches": 12, "range_cm-1": [762, 958], "kinetic_energy_percent": {"O": 58, "H": 31, "Se": 10}}, {"branches": 1, "range_cm-1": [1644, 1653], "kinetic_energy_percent": {"H": 94}}, {"branches": 1, "range_cm-1": [1724, 1729], "kinetic_energy_percent": {"H": 94}}, {"branches": 1, "range_cm-1": [3281, 3289], "kinetic_energy_percent": {"H": 93}}, {"branches": 1, "range_cm-1": [3296, 3342], "kinetic_energy_percent": {"H": 95}}, {"branches": 2, "range_cm-1": [3420, 3489], "kinetic_energy_percent": {"H": 94}}], "zero_point_energy_meV_per_atom": 122.6, "vibrational_free_energy_meV_per_atom": {"50 K": 122, "100 K": 121, "200 K": 112, "298 K": 97, "600 K": 20, "1000 K": -130}, "vibrational_entropy_J_per_K_mol_atoms": {"50 K": 1.4, "100 K": 4.9, "200 K": 11.8, "298 K": 17.6, "600 K": 30.4, "1000 K": 41.4}, "isochoric_heat_capacity_J_per_K_mol_atoms": {"50 K": 3.0, "100 K": 7.4, "200 K": 12.8, "298 K": 16.0, "600 K": 20.4, "1000 K": 22.3}, "isochoric_specific_heat_at_298_K_J_per_g_K": 0.775, "mean_on_site_force_constant_N_per_m": {"Na": 40, "Mg": 167, "H": 254, "Se": 965, "O": 327}, "rms_displacement_along_one_axis_at_298_K_Å": {"Na": 0.149, "Mg": 0.097, "H": 0.164, "Se": 0.089, "O": 0.117}, "rms_displacement_along_one_axis_at_0_K_Å": {"Na": 0.075, "Mg": 0.054, "H": 0.134, "Se": 0.038, "O": 0.065}, "rms_displacement_by_axis_at_298_K_Å": {"Na": {"a": 0.132, "b": 0.135, "c": 0.169}, "Mg": {"a": 0.094, "b": 0.1, "c": 0.095}, "H": {"a": 0.179, "b": 0.174, "c": 0.152}, "Se": {"a": 0.083, "b": 0.091, "c": 0.092}, "O": {"a": 0.116, "b": 0.118, "c": 0.117}}}, "structure": {"cell": {"a": 5.533, "b": 5.918, "c": 7.191, "alpha": 108.45, "beta": 98.67, "gamma": 107.39}, "sites": [["Na", "2i", 0.3405, 0.7171, 0.2521], ["Mg", "1a", 0, 0, 0], ["H", "2i", 0.079, 0.1545, 0.7002], ["H", "2i", 0.1419, 0.1202, 0.3901], ["Se", "2i", 0.3331, 0.6662, 0.7594], ["O", "2i", 0.068, 0.9588, 0.2703], ["O", "2i", 0.0912, 0.6678, 0.8705], ["O", "2i", 0.2846, 0.3643, 0.6274], ["O", "2i", 0.3501, 0.8319, 0.6163], ["O", "2i", 0.3919, 0.2301, 0.058]], "relaxed_in": "r²SCAN", "starting_structure": "a calculated one from the Open Quantum Materials Database"}, "ground_state": {"method": "r²SCAN", "program": "dft", "energy_above_hull_meV_per_atom": 0, "magnetic_order": "none"}, "notes_on_the_results": {"notes": ["The zone's boundary is listed only where a wave doubles the cell. The softest mode there has 44% of its kinetic energy on O and 41% on Se. O moves furthest."]}, "run_times": {"this_property": ["r²SCAN single point, 61 runs (19 atoms, 4×4×4 k-mesh): 8 to 21 s each on 4 vCPUs (AMD EPYC), summing to 17 min.", "r²SCAN single point, 218 runs (38 atoms, 32 k-points): 7 to 22 s each on 16 vCPUs, summing to 43 min.", "r²SCAN DFPT permittivity and Born charges with their ground state (19 atoms, 48 k-points, further k-points of its own for the field's response): 14 s on 16 vCPUs (AMD EPYC).", "phonopy, phonon spectrum and thermal properties from given force constants (19 atoms): 9 s on 4 vCPUs (AMD EPYC).", "phonopy, phonon density of states from given force constants (19 atoms): 4 s on 4 vCPUs (AMD EPYC).", "phonopy, phonon dispersion from given force constants (19 atoms): 2 s on 4 vCPUs (AMD EPYC).", "Together these used 13 vCPU-hours."]}}